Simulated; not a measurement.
{"formula": "LaCuGaGe2", "space_group": "I-4m2", "property": "electric field gradients and quadrupole couplings", "method": {"name": "r²SCAN", "program": "dft", "known_error": "In our tests on 74 crystals, 83 quadrupole couplings of various elements lay typically 10% from the measured ones, and within 25% four times in five, though small ones can be far off."}, "notes": ["The gradients are for atoms at rest. Vzz is the tensor's principal value of largest size. A coupling is the size of eQVzz/h, for the isotope's tabulated quadrupole moment Q (Stone, IAEA, INDC(NDS)-0833, 2021)."], "caution": "Some of these results are doubtful; see the notes after them.", "values": {"sites": {"La": {"Vzz_1e21_V_per_m2": 5.34, "asymmetry": 0.0, "isotope": "139La", "quadrupole_coupling_size_MHz": 26.6, "highest_NQR_line_MHz": 5.7}, "Cu": {"Vzz_1e21_V_per_m2": -1.87, "asymmetry": 0.0, "Vzz_axis": "along c", "isotope": "63Cu", "quadrupole_coupling_size_MHz": 9.96, "highest_NQR_line_MHz": 4.98}, "Ga": {"Vzz_1e21_V_per_m2": -0.78, "asymmetry": 0.0, "isotope": "69Ga", "quadrupole_coupling_size_MHz": 3.22, "highest_NQR_line_MHz": 1.61}, "Ge": {"Vzz_1e21_V_per_m2": 8.97, "asymmetry": 0.93, "isotope": "73Ge", "quadrupole_coupling_size_MHz": 42.5, "highest_NQR_line_MHz": 6.57}}}, "structure": {"cell": {"a": 4.15, "c": 11.314}, "sites": [["La", "2a", 0, 0, 0], ["Cu", "2c", 0, 0.5, 0.25], ["Ga", "2d", 0, 0.5, 0.75], ["Ge", "4e", 0, 0, 0.3808]], "relaxed_in": "r²SCAN", "starting_structure": "a calculated one from the Alexandria database"}, "ground_state": {"method": "r²SCAN", "program": "dft", "energy_above_hull_meV_per_atom": 99, "magnetic_order": "none"}, "notes_on_the_results": {"notes": ["By Löwdin's projections, Cu's d orbitals hold 9.72 electrons, and dxy + dx²−y² − (dxz + dyz)/2 − dz² is 0.00, with z along the axis of Vzz. These counts move charge from anions to cations, so they compare only between sites with like neighbours, and to about 0.03 electron. A positive imbalance makes Vzz more positive, but uneven p orbitals, which aren't counted, often outweigh it.", "At La, Ga and Ge, a coarser mesh of k-points may change the gradient by up to a quarter, or by 0.04 × 10²¹ V/m² where it is small.", "Where the asymmetry is near 1, Vzz's sign and axis say little."]}, "run_times": {"this_property": ["r²SCAN single point with electric field gradients, 2 runs (5 atoms): 25 s (1,944 k-points) and 92 s (4,000 k-points) on 4 vCPUs.", "r²SCAN single point (5 atoms, 864 k-points): 24 s on 4 vCPUs (Intel Xeon).", "Together these used 9.4 vCPU-minutes."]}}